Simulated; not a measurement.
{"formula": "Ba4Zn", "space_group": "Pm-3m", "property": "plasma frequency and Fermi velocity", "method": {"name": "r²SCAN", "program": "The DFT code and BoltzTraP2 26.3.1", "known_error": "In our tests on 28 metals, its plasma frequencies missed the measured ones by 13% in the median and were mostly too high, most of all in the magnets Fe and FeSn, at 1.7 and 2.6 times the measured."}, "notes": ["BoltzTraP2 interpolated the bands from 85 irreducible k-points. The sums over the Fermi surface are at 300 K, without spin–orbit coupling. The plasma frequency is Drude's, unscreened. All electrons are taken to have one mean free path λ, which isn't calculated. Correlations that make electrons heavier are left out.", "These are the figures of the magnetic order that is given, and can change much with that order.", "The remaining notes are on the crystal's structure and ground state.", "r²SCAN can give a metal moments that are too large, or that the real one lacks, and can choose the wrong order."], "caution": "The crystal's structure or ground state is in some doubt; see the notes after the results.", "structure": {"cell": {"a": 6.675}, "sites": [["Ba", "1a", 0, 0, 0], ["Ba", "3c", 0, 0.5, 0.5], ["Zn", "1b", 0.5, 0.5, 0.5]], "relaxed_in": "r²SCAN", "starting_structure": "a calculated one from the Alexandria database"}, "values": {"plasma_frequency_eV": 2.24, "rms_fermi_velocity_1e5_m_per_s": 3.26, "resistivity_times_mean_free_path_1e-16_ohm_m2": 33.4, "spin_polarisation_of_current_percent": -30}, "ground_state": {"method": "r²SCAN", "program": "dft", "energy_above_hull_meV_per_atom": 72, "magnetic_order": "ferromagnetic"}, "notes_on_the_results": {"notes": ["The mean plasma frequency is 1.32 eV for the majority spin and 1.80 eV for the minority spin, which add in squares. In these sums the two spins have 0.44 and 0.63 states per eV and atom, with root-mean-square velocities of 2.99 and 3.44 × 10⁵ m/s. With one relaxation time, the current's spin polarisation is 30%, in favour of the minority spin.", "The remaining notes are on the crystal's structure and ground state.", "Another structure of this formula, one from Alexandria in space group I4/mmm, lies 70 meV per atom below the crystal."]}, "run_times": {"this_property": ["r²SCAN single point with band energies, 2 runs (5 atoms, 500 k-points, spin-polarised): 31 s (bands at 40 k-points) and 1.9 min (bands at 19 k-points) on 4 vCPUs (Intel Xeon).", "r²SCAN single point with band energies, 3 runs (5 atoms, 500 k-points, spin-polarised): from 18 s to 82 s (both of those: bands at 320 k-points) on 16 vCPUs, summing to 2.2 min.", "BoltzTraP2, band interpolation and Boltzmann transport, 3 runs (5 atoms, 13 bands): from 2 s (40 irreducible k-points) to 3 s (85 irreducible k-points) on 4 vCPUs (Intel Xeon), summing to 8 s.", "Together these used 45 vCPU-minutes."]}}